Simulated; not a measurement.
{"formula": "Ca5VO6", "space_group": "C2/m", "property": "infrared spectrum", "method": {"name": "r²SCAN+U (U = 1 eV on V), from the harmonic vibrations at Γ and the Born charges, with those charges from Berry phases, and with the electronic permittivity in HSE06", "program": "dft", "known_error": "In our tests of r²SCAN on 200 measured infrared and Raman lines of 41 crystals, half of the frequencies were within 1.6% and nine in ten within 7%, soft ones worst, but no intensity was compared with a measurement; none of those tests was on a magnet."}, "notes": ["In our tests HSE06's electronic permittivity was 5% below the measured one in MnO, and 7 to 25% below PBEsol+U's in four oxides.", "By symmetry, the optical modes are 7Ag + 8Bg, seen in Raman spectra alone; and 7Au + 11Bu, seen in infrared spectra alone.", "Only a few kinds of bond are examined in naming a mode's motion, so it may also stretch others.", "The lines are at their harmonic, transverse frequencies. Stability away from Γ wasn't calculated. Intensities are areas, averaged over directions and for a mole of the formula as it's written. A relative one has the largest as 100, and is null where symmetry forbids the line. Brackets give the direction of the field that is absorbed. Only the main shares of the kinetic energy are given.", "The remaining notes are on the crystal's structure and ground state.", "In our tests on oxides, the gap in r²SCAN with a U missed measured ones by 0.5 eV on average, and was about as often too wide as too narrow.", "r²SCAN+U can choose the wrong magnetic order, or give one to a crystal that really has none."], "caution": "Some of these results are doubtful; see the notes after them.", "values": {"infrared_active_lines": 18, "strongest_line_cm-1": 290, "its_intensity_km_per_mol": 1561, "total_intensity_km_per_mol": 7862, "highest_polar_longitudinal_frequency_cm-1": 583, "lines": [{"frequency_cm-1": 189, "symmetry": "Bu (⊥ b)", "relative_intensity": 2, "raman_active": false, "kinetic_energy": "Ca 71%, V 29%"}, {"frequency_cm-1": 190, "symmetry": "Au (∥ b)", "relative_intensity": 1, "raman_active": false, "kinetic_energy": "Ca 75%, V 25%"}, {"frequency_cm-1": 198, "symmetry": "Bu (⊥ b)", "relative_intensity": 2, "raman_active": false, "kinetic_energy": "Ca 74%, V 24%"}, {"frequency_cm-1": 202, "symmetry": "Bg", "relative_intensity": null, "raman_active": true, "kinetic_energy": "Ca 99%"}, {"frequency_cm-1": 207, "symmetry": "Bu (⊥ b)", "relative_intensity": 3, "raman_active": false, "kinetic_energy": "Ca 53%, V 46%"}, {"frequency_cm-1": 229, "symmetry": "Bg", "relative_intensity": null, "raman_active": true, "kinetic_energy": "Ca 97%"}, {"frequency_cm-1": 234, "symmetry": "Au (∥ b)", "relative_intensity": 0, "raman_active": false, "kinetic_energy": "V 51%, Ca 49%"}, {"frequency_cm-1": 250, "symmetry": "Bu (⊥ b)", "relative_intensity": 2, "raman_active": false, "kinetic_energy": "Ca 54%, V 43%"}, {"frequency_cm-1": 252, "symmetry": "Ag", "relative_intensity": null, "raman_active": true, "kinetic_energy": "Ca 96%"}, {"frequency_cm-1": 277, "symmetry": "Bu (⊥ b)", "relative_intensity": 78, "raman_active": false, "kinetic_energy": "O 70%, Ca 22%", "motion": "stretches V–O antisymmetrically"}, {"frequency_cm-1": 277, "symmetry": "Bg", "relative_intensity": null, "raman_active": true, "kinetic_energy": "Ca 92%"}, {"frequency_cm-1": 290, "symmetry": "Au (∥ b)", "relative_intensity": 100, "raman_active": false, "kinetic_energy": "O 62%, Ca 38%"}, {"frequency_cm-1": 290, "symmetry": "Bu (⊥ b)", "relative_intensity": 82, "raman_active": false, "kinetic_energy": "O 54%, Ca 44%"}, {"frequency_cm-1": 291, "symmetry": "Bg", "relative_intensity": null, "raman_active": true, "kinetic_energy": "O 90%", "motion": "stretches V–O antisymmetrically"}, {"frequency_cm-1": 299, "symmetry": "Ag", "relative_intensity": null, "raman_active": true, "kinetic_energy": "Ca 51%, O 49%"}, {"frequency_cm-1": 302, "symmetry": "Au (∥ b)", "relative_intensity": 13, "raman_active": false, "kinetic_energy": "Ca 69%, O 24%"}, {"frequency_cm-1": 309, "symmetry": "Bu (⊥ b)", "relative_intensity": 47, "raman_active": false, "kinetic_energy": "Ca 51%, O 43%"}, {"frequency_cm-1": 315, "symmetry": "Ag", "relative_intensity": null, "raman_active": true, "kinetic_energy": "Ca 50%, O 50%"}, {"frequency_cm-1": 321, "symmetry": "Bg", "relative_intensity": null, "raman_active": true, "kinetic_energy": "Ca 85%"}, {"frequency_cm-1": 358, "symmetry": "Bg", "relative_intensity": null, "raman_active": true, "kinetic_energy": "O 99%", "motion": "turns VO₆ groups"}, {"frequency_cm-1": 363, "symmetry": "Ag", "relative_intensity": null, "raman_active": true, "kinetic_energy": "O 98%", "motion": "turns VO₆ groups"}, {"frequency_cm-1": 371, "symmetry": "Bu (⊥ b)", "relative_intensity": 27, "raman_active": false, "kinetic_energy": "O 57%, Ca 37%", "motion": "bends VO₆ groups"}, {"frequency_cm-1": 371, "symmetry": "Au (∥ b)", "relative_intensity": 47, "raman_active": false, "kinetic_energy": "O 88%", "motion": "bends VO₆ groups"}, {"frequency_cm-1": 372, "symmetry": "Bu (⊥ b)", "relative_intensity": 15, "raman_active": false, "kinetic_energy": "Ca 62%, O 35%"}, {"frequency_cm-1": 372, "symmetry": "Bg", "relative_intensity": null, "raman_active": true, "kinetic_energy": "O 91%", "motion": "turns VO₆ groups"}, {"frequency_cm-1": 377, "symmetry": "Bu (⊥ b)", "relative_intensity": 41, "raman_active": false, "kinetic_energy": "O 90%", "motion": "bends VO₆ groups"}, {"frequency_cm-1": 380, "symmetry": "Bu (⊥ b)", "relative_intensity": 37, "raman_active": false, "kinetic_energy": "O 90%", "motion": "bends VO₆ groups"}, {"frequency_cm-1": 386, "symmetry": "Bg", "relative_intensity": null, "raman_active": true, "kinetic_energy": "O 93%", "motion": "bends VO₆ groups"}, {"frequency_cm-1": 411, "symmetry": "Ag", "relative_intensity": null, "raman_active": true, "kinetic_energy": "O 100%", "motion": "stretches V–O symmetrically"}, {"frequency_cm-1": 430, "symmetry": "Au (∥ b)", "relative_intensity": 6, "raman_active": false, "kinetic_energy": "O 98%", "motion": "bends VO₆ groups"}, {"frequency_cm-1": 433, "symmetry": "Ag", "relative_intensity": null, "raman_active": true, "kinetic_energy": "O 99%", "motion": "bends VO₆ groups"}, {"frequency_cm-1": 439, "symmetry": "Au (∥ b)", "relative_intensity": 0, "raman_active": false, "kinetic_energy": "O 100%", "motion": "bends VO₆ groups"}, {"frequency_cm-1": 493, "symmetry": "Ag", "relative_intensity": null, "raman_active": true, "kinetic_energy": "O 100%", "motion": "bends VO₆ groups"}]}, "structure": {"cell": {"a": 5.77, "b": 9.994, "c": 5.762, "beta": 109.48}, "sites": [["Ca", "2a", 0, 0, 0], ["Ca", "4g", 0, 0.3354, 0], ["Ca", "4h", 0, 0.167, 0.5], ["V", "2d", 0, 0.5, 0.5], ["O", "4i", 0.2591, 0, 0.7425], ["O", "8j", 0.2426, 0.339, 0.7448]], "relaxed_in": "r²SCAN+U (U = 1 eV on V)", "starting_structure": "a calculated one from the Alexandria database"}, "ground_state": {"method": "r²SCAN+U", "program": "dft", "energy_above_hull_meV_per_atom": 28, "magnetic_order": "antiferromagnetic"}, "notes_on_the_results": {"notes": ["The second strongest line, at 290 cm⁻¹, is 82% as strong as the strongest, so a small error could make them change places.", "The Born charges, as means over directions and each element's atoms, are 2.41 for Ca, 1.50 for V and −2.26 for O.", "The remaining notes are on the crystal's structure and ground state.", "The lowest calculated mixture of competing phases rests on the fitted energy of V, with which that metal's compounds are usually off by 0.1 eV for each of its atoms, and seldom by over 0.3. Alloys and other metal-rich compounds of V are left out in r²SCAN+U, and one of them might lower the mixture."]}, "run_times": {"this_property": ["r²SCAN+U finite-difference Γ-point phonons with their ground state (24 atoms, 48 k-points, spin-polarised): 29 min on 16 vCPUs (AMD EPYC).", "r²SCAN+U single point with Berry-phase polarisation, 21 runs (24 atoms, 80 k-points, spin-polarised): 79 s to 2.7 min each on 16 vCPUs (AMD EPYC), summing to 42 min.", "HSE06 single point (24 atoms, 18 k-points, spin-polarised): 97 s on 16 vCPUs (Intel Xeon).", "HSE06 DFPT permittivity and Born charges with their ground state (24 atoms, 18 k-points, spin-polarised): 16 min on 32 vCPUs (AMD EPYC).", "Together these used 28 vCPU-hours."]}}